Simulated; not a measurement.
{"material": "amorphous SiO₂/largely crystalline HfO₂ with an oxide layer of 75% Al and 25% Ga", "family": "dipole layers between amorphous silica and largely crystalline hafnia", "design": {"dopant": "Ga", "codopant": "Al", "share": 75}, "added_cations_1e14_per_cm2": {"Al": 5.44, "Ga": 1.81}, "method": "Learned potentials made this structure. NEP89 quenched the two films, and PET-MAD relaxed them, and then, with every mass set to 25 u, melted the middle of the stack at 5000 K, held it at 3200 K for 4.5 ps, cooled it to 1400 K in 9 ps and then to 100 K, and relaxed it. r²SCAN at 500 eV (PAW, Γ point, dipole correction) then relaxed it for up to 12 steps, towards 0.12 eV/Å. Atoms tagged 0 stayed where the potentials put them, and those tagged 2 moved as one body. The undoped stacks' and crystalline oxides' values were calculated beforehand in the DFT code, with the same PAW files. A threshold shift is the vacuum step of a blank, which is the same stack with a layer of HfO₂, less this stack's.", "check_against_measurements": "This method missed its check: for six elements, differences between mean shifts were 0.32 V off, where 0.25 was allowed and predicting no change gives 0.44. That supports a large change's direction, and not its size. The other quantities are unchecked. Measured with Al alone, in other stacks: +40 mV for each 10¹⁴/cm² (Suarez-Segovia et al., IEEE Electron Device Letters), and +0.12 V for 0.56 nm of its oxide (Zheng et al., IEEE Transactions on Electron Devices, 2022). No measured shift was compared for Ga.", "limits": "There is no silicon channel, gate metal or fixed charge, and the layer was put at the interface by hand. The potentials have no explicit long-range electrostatics. PET-MAD's energies favour large dipoles more than r²SCAN's do, so it probably exaggerates differences between layers. The slab's free faces can set its gap. The melt's height is fixed by an assumed volume for each oxide, which the added thickness mostly repeats.", "note": "This is one small glass. Its step scatters from glass to glass by 0.6 to 1.2 V, depending on the layer, so only the mean of many is a prediction. A state's shares are as the DFT code divides it among the atoms, and another division would give other shares.", "zero_of_the_shifts": "The blank only adds HfO₂ to HfO₂, which should shift nothing, yet its vacuum step lies 0.26 ± 0.05 V from that of the stack with no layer, for an unknown cause. So the zero of these shifts is unsure by about that much, and those from the blank were mostly more negative than the measured ones.", "threshold_shift_of_all_cells_V": {"mean": 0.193, "standard_error": 0.076, "cells": 128, "mean_from_the_stack_with_no_layer": 0.458}, "r2SCAN": {"vacuum_step_hafnia_less_silica_eV": -2.391, "slab_gap_eV": 3.791, "highest_filled_state_shares": {"Si": 0.0, "O": 0.94, "Hf": 0.01, "Al": 0.02, "Ga": 0.03}, "lowest_empty_state_shares": {"Si": 0.0, "O": 0.39, "Hf": 0.6, "Al": 0.0, "Ga": 0.0}, "threshold_shift_V": 0.697, "largest_force_left_eV_per_angstrom": 0.099, "dopants": {"Al": {"effective_coordination_number": 4.39, "oxygen_bond_angstrom": 1.808, "share_of_its_oxygens_on_Si": 0.25, "share_of_its_oxygens_on_Hf": 0.75}, "Ga": {"effective_coordination_number": 3.38, "oxygen_bond_angstrom": 1.824, "share_of_its_oxygens_on_Si": 0.33, "share_of_its_oxygens_on_Hf": 0.5}}, "Si_O_Si_bridges": 42, "oxygens_on_one_Si": 12, "O_O_bonds": 0}, "structure_from_the_learned_potentials": {"cell_angstrom": [10.5, 10.5, 29.0], "elements": "Si O O O O O Si O O O O O Si Si O Si O O O Si O O O Si O Si Si Si O O Si Si O Si Si Si O O O Si Si O Si O O Si O O O O O Si O Si O O O O Si O Si O Si O O O O O O O O O O O O O O O Hf Hf O O O O O Hf Hf Hf Hf O O O O O O O Hf O Hf Hf O Hf O Hf Hf O O O O O Hf O O O O O O Hf O O O Hf O O Hf Hf O Hf O O Hf O Hf Hf O Hf O O O O O O Hf Hf O O O Al O Ga O O Al O O Al O O Al Ga O O Al Al", "tags": "11011111001111111000010010000111011000100000100000101010101000101110011111122212122121211121221121222221222111211212211212111112221221221112221111111111111111111111", "positions_angstrom": [[0.299, 1.178, 11.859], [9.575, 8.013, 14.152], [5.498, 1.942, 7.986], [5.437, 7.996, 11.957], [6.994, 2.629, 12.815], [3.601, 7.827, 10.072], [2.503, 6.748, 9.622], [8.928, 4.312, 13.603], [8.62, 5.064, 6.886], [3.021, 6.167, 8.192], [4.038, 1.641, 12.755], [7.32, 5.134, 11.748], [4.823, 8.663, 10.646], [7.323, 4.191, 13.086], [1.733, 7.476, 12.512], [4.99, 5.915, 14.198], [5.059, 1.503, 15.198], [2.45, 4.68, 5.983], [6.457, 4.384, 8.215], [3.416, 8.642, 6.447], [3.221, 0.674, 7.626], [8.303, 5.859, 9.384], [1.993, 8.897, 7.243], [6.089, 3.212, 7.164], [4.144, 6.106, 15.529], [8.752, 9.887, 7.508], [2.376, 6.126, 6.678], [6.188, 8.374, 7.998], [5.011, 3.895, 6.16], [3.712, 1.8, 10.098], [2.309, 5.953, 12.399], [3.419, 0.925, 11.428], [9.232, 0.253, 6.209], [8.65, 5.662, 10.938], [10.282, 4.075, 12.66], [0.744, 7.982, 7.77], [3.233, 3.182, 7.979], [9.786, 8.64, 7.681], [1.092, 7.52, 9.301], [7.53, 5.58, 8.002], [8.826, 3.444, 6.788], [0.48, 1.343, 7.826], [0.002, 1.269, 6.267], [3.533, 9.895, 5.417], [2.378, 5.629, 10.785], [3.462, 3.5, 6.38], [7.404, 2.807, 6.316], [4.726, 8.61, 7.38], [8.807, 0.345, 8.828], [3.287, 2.171, 5.473], [9.222, 7.056, 11.5], [3.953, 1.818, 8.528], [9.925, 0.028, 12.556], [2.821, 0.724, 6.02], [3.813, 5.782, 13.016], [9.991, 2.781, 5.86], [1.85, 0.675, 11.665], [9.069, 2.975, 8.33], [5.991, 8.551, 13.358], [6.768, 6.92, 7.58], [9.789, 1.638, 8.887], [0.836, 6.633, 6.84], [2.781, 3.627, 16.617], [7.237, 9.408, 7.334], [3.826, 3.155, 17.825], [10.31, 1.702, 10.395], [0.307, 2.552, 12.754], [3.229, 7.18, 5.766], [1.272, 0.677, 5.506], [9.791, 4.503, 11.164], [6.11, 4.702, 14.09], [6.035, 8.696, 9.571], [6.717, 3.561, 17.972], [1.08, 1.862, 19.476], [6.321, 1.708, 19.458], [10.1, 5.342, 23.534], [2.043, 5.348, 23.573], [7.611, 3.6, 21.765], [9.09, 10.059, 14.399], [0.895, 0.092, 23.154], [8.97, 8.765, 19.553], [10.137, 3.592, 21.576], [2.044, 8.841, 23.573], [3.783, 7.029, 18.201], [4.844, 5.354, 23.515], [10.19, 0.121, 19.364], [3.475, 8.846, 22.039], [5.176, 3.556, 19.408], [2.403, 8.944, 18.403], [3.75, 8.95, 19.918], [4.846, 1.853, 23.517], [0.95, 10.362, 17.696], [10.137, 7.094, 21.577], [4.886, 7.098, 21.556], [7.675, 0.824, 15.009], [5.86, 9.985, 17.395], [8.728, 5.35, 22.061], [3.508, 0.319, 18.007], [8.727, 1.85, 22.061], [0.895, 7.094, 23.156], [7.613, 7.102, 21.766], [6.136, 0.102, 23.148], [4.845, 8.851, 23.513], [5.329, 7.146, 19.447], [0.896, 3.593, 23.156], [2.357, 0.094, 21.755], [4.885, 3.597, 21.56], [5.013, 9.603, 14.177], [6.307, 8.952, 19.676], [3.706, 5.137, 19.892], [6.137, 3.601, 23.148], [8.507, 0.466, 18.122], [8.972, 5.419, 19.918], [7.285, 5.351, 23.578], [3.09, 8.65, 16.42], [2.359, 3.597, 21.758], [10.1, 8.85, 23.533], [6.324, 0.996, 13.712], [3.081, 3.484, 15.068], [2.046, 1.843, 23.573], [8.831, 8.86, 16.303], [6.137, 7.101, 23.145], [9.399, 6.534, 17.572], [1.02, 5.242, 19.575], [7.63, 9.051, 17.904], [10.425, 3.545, 19.547], [6.262, 5.328, 19.677], [3.476, 1.846, 22.041], [7.287, 1.853, 23.583], [7.609, 0.103, 21.767], [7.806, 5.276, 18.265], [7.284, 8.853, 23.579], [3.475, 5.349, 22.041], [5.124, 0.086, 19.427], [2.356, 7.097, 21.754], [8.727, 8.852, 22.059], [1.418, 7.199, 18.121], [3.79, 1.873, 19.965], [9.138, 3.512, 18.042], [4.884, 0.1, 21.56], [10.104, 1.843, 23.529], [10.135, 0.09, 21.574], [10.345, 7.098, 19.393], [4.346, 10.159, 16.015], [0.914, 8.955, 19.808], [10.383, 0.694, 15.219], [6.051, 7.195, 14.201], [3.54, 1.965, 14.404], [2.666, 0.679, 15.274], [10.02, 7.418, 15.944], [4.298, 10.104, 11.141], [7.224, 9.596, 13.138], [2.512, 5.792, 18.739], [1.158, 6.951, 15.454], [2.331, 5.09, 17.099], [2.656, 1.831, 18.578], [1.675, 2.441, 17.049], [9.025, 1.926, 20.001], [7.871, 2.144, 18.525], [10.46, 7.518, 12.688], [6.809, 7.089, 17.938], [1.072, 5.032, 13.033], [2.71, 6.825, 16.234], [1.19, 0.876, 16.232]]}, "structure_after_r2SCAN": {"cell_angstrom": [10.5, 10.5, 29.0], "elements": "Si O O O O O Si O O O O O Si Si O Si O O O Si O O O Si O Si Si Si O O Si Si O Si Si Si O O O Si Si O Si O O Si O O O O O Si O Si O O O O Si O Si O Si O O O O O O O O O O O O O O O Hf Hf O O O O O Hf Hf Hf Hf O O O O O O O Hf O Hf Hf O Hf O Hf Hf O O O O O Hf O O O O O O Hf O O O Hf O O Hf Hf O Hf O O Hf O Hf Hf O Hf O O O O O O Hf Hf O O O Al O Ga O O Al O O Al O O Al Ga O O Al Al", "tags": "11011111001111111000010010000111011000100000100000101010101000101110011111122212122121211121221121222221222111211212211212111112221221221112221111111111111111111111", "positions_angstrom": [[0.398, 1.17, 11.83], [9.755, 7.986, 14.184], [5.498, 1.942, 7.986], [5.418, 8.003, 11.969], [7.133, 2.55, 12.718], [3.579, 7.898, 10.064], [2.52, 6.774, 9.614], [8.996, 4.269, 13.558], [8.62, 5.064, 6.886], [3.021, 6.167, 8.192], [4.156, 1.641, 12.762], [7.387, 5.072, 11.691], [4.84, 8.673, 10.642], [7.406, 4.118, 13.012], [1.828, 7.462, 12.522], [5.12, 5.862, 14.126], [5.31, 1.472, 15.154], [2.45, 4.68, 5.983], [6.457, 4.384, 8.215], [3.416, 8.642, 6.447], [3.221, 0.674, 7.626], [8.337, 5.868, 9.368], [1.993, 8.897, 7.243], [6.089, 3.212, 7.164], [4.357, 6.152, 15.492], [8.752, 9.887, 7.508], [2.376, 6.126, 6.678], [6.188, 8.374, 7.998], [5.011, 3.895, 6.16], [3.758, 1.831, 10.105], [2.39, 5.94, 12.386], [3.515, 0.95, 11.436], [9.232, 0.253, 6.209], [8.717, 5.629, 10.904], [10.353, 4.056, 12.618], [0.744, 7.982, 7.77], [3.233, 3.182, 7.979], [9.786, 8.64, 7.681], [1.093, 7.516, 9.305], [7.53, 5.58, 8.002], [8.826, 3.444, 6.788], [0.48, 1.343, 7.826], [0.002, 1.269, 6.267], [3.533, 9.895, 5.417], [2.455, 5.641, 10.772], [3.462, 3.5, 6.38], [7.404, 2.807, 6.316], [4.726, 8.61, 7.38], [8.807, 0.345, 8.828], [3.287, 2.171, 5.473], [9.286, 7.0, 11.527], [3.953, 1.818, 8.528], [10.054, 0.004, 12.545], [2.821, 0.724, 6.02], [3.887, 5.738, 13.007], [9.991, 2.781, 5.86], [1.949, 0.677, 11.665], [9.069, 2.975, 8.33], [6.136, 8.482, 13.322], [6.768, 6.92, 7.58], [9.789, 1.638, 8.887], [0.836, 6.633, 6.84], [3.029, 3.663, 16.652], [7.237, 9.408, 7.334], [4.082, 3.196, 17.863], [10.354, 1.67, 10.384], [0.395, 2.54, 12.725], [3.229, 7.18, 5.766], [1.272, 0.677, 5.506], [9.865, 4.47, 11.118], [6.158, 4.586, 13.989], [6.056, 8.662, 9.578], [6.981, 3.603, 18.03], [1.361, 1.908, 19.527], [6.594, 1.752, 19.514], [10.392, 5.388, 23.584], [2.334, 5.394, 23.624], [7.903, 3.646, 21.816], [9.322, 10.043, 14.396], [1.186, 0.138, 23.204], [9.247, 8.811, 19.598], [10.429, 3.637, 21.627], [2.336, 8.887, 23.624], [4.072, 7.064, 18.239], [5.136, 5.4, 23.565], [10.46, 0.166, 19.409], [3.767, 8.892, 22.089], [5.445, 3.6, 19.451], [2.664, 8.993, 18.452], [4.03, 8.993, 19.961], [5.138, 1.899, 23.567], [1.204, 10.414, 17.744], [10.428, 7.14, 21.628], [5.177, 7.144, 21.607], [7.898, 0.806, 14.922], [6.118, 10.017, 17.437], [9.02, 5.395, 22.112], [3.771, 0.36, 18.053], [9.019, 1.896, 22.111], [1.187, 7.14, 23.206], [7.905, 7.147, 21.816], [6.428, 0.148, 23.199], [5.136, 8.897, 23.563], [5.603, 7.196, 19.491], [1.188, 3.639, 23.206], [2.648, 0.14, 21.806], [5.176, 3.643, 21.611], [5.23, 9.514, 14.25], [6.586, 9.012, 19.732], [3.989, 5.188, 19.936], [6.429, 3.646, 23.198], [8.769, 0.513, 18.179], [9.259, 5.459, 19.978], [7.576, 5.397, 23.628], [3.332, 8.681, 16.468], [2.651, 3.643, 21.809], [10.392, 8.896, 23.583], [6.526, 0.915, 13.642], [3.339, 3.503, 15.108], [2.338, 1.889, 23.623], [9.084, 8.892, 16.358], [6.429, 7.147, 23.196], [9.671, 6.583, 17.643], [1.31, 5.271, 19.62], [7.895, 9.097, 17.956], [10.706, 3.592, 19.595], [6.54, 5.372, 19.734], [3.768, 1.892, 22.092], [7.579, 1.899, 23.634], [7.901, 0.149, 21.817], [8.078, 5.322, 18.334], [7.576, 8.899, 23.629], [3.767, 5.395, 22.091], [5.398, 0.13, 19.465], [2.648, 7.142, 21.804], [9.019, 8.898, 22.11], [1.698, 7.237, 18.194], [4.061, 1.921, 20.008], [9.406, 3.558, 18.104], [5.176, 0.146, 21.61], [10.396, 1.889, 23.58], [10.427, 0.136, 21.624], [10.621, 7.136, 19.442], [4.598, 10.183, 16.046], [1.188, 9.012, 19.858], [10.65, 0.618, 15.234], [6.263, 7.072, 14.068], [3.782, 1.986, 14.428], [2.92, 0.72, 15.339], [10.253, 7.451, 15.98], [4.413, 10.147, 11.134], [7.376, 9.511, 13.079], [2.796, 5.832, 18.773], [1.387, 6.986, 15.513], [2.601, 5.134, 17.13], [2.926, 1.872, 18.617], [1.922, 2.477, 17.09], [9.3, 1.977, 20.051], [8.142, 2.191, 18.582], [10.551, 7.495, 12.662], [7.081, 7.14, 18.008], [1.134, 5.022, 13.003], [2.956, 6.872, 16.245], [1.429, 0.901, 16.265]]}, "run_times": ["melt and quench of 2 cells with the learned potential PET-MAD, 64 runs (164 atoms): 2,020 to 6,448 s each on 4 vCPUs (AMD EPYC, Intel Xeon).", "r²SCAN relaxation, 128 runs (164 atoms): 102 to 666 s each on 16 vCPUs (AMD EPYC, Intel Xeon).", "HSE06 single point, 4 runs (164 atoms): 408 to 1,128 s each on 16 vCPUs (AMD EPYC, Intel Xeon)."]}